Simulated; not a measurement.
{"series": "Ions by the loss of I from GaMeₙI, in the gas", "what_changes": "the number of Me ligands, n", "about": "These values are gathered from the members' own records, and the series may have further members that aren't given here. A pair of members is compared in the methods that have both. The methods disagree on it if two put it in opposite orders, each by more than any stated margin, and it's otherwise too close to tell if one is within that margin. Signs are counted likewise. A percentage is null where the mean size is within the margin. Agreement between methods doesn't show that they're right.", "quantities": [{"quantity": "the threshold at 0 K of dissociative attachment, with the electron on what is lost, in eV", "methods_and_checks": ["A threshold is the least energy that an electron has to bring for the parts at rest, with no barrier or resonance calculated, and a negative one means that the step gives out energy. Single points in PySCF, in a triple-zeta basis with diffuse functions (quadruple zeta for CCSD(T)), on ωB97X-D3(BJ) structures, with a shared spin–orbit shift and, unless the value is vertical, zero-point energy. A member may never have been made. Each ion has the lowest form that any start reached. Other isomers weren't searched for, and may lie lower. Thresholds of attachment aren't checked against measurements."], "members": [{"member": "e⁻ + GaI → Ga + I⁻", "ωB97M-V": 0.42, "PBE0-D3(BJ)": 0.52, "r²SCAN-D4": 0.51, "B2GP-PLYP-D3(BJ)": 0.6, "CCSD(T)": 0.43}, {"member": "e⁻ + GaMeI → GaMe + I⁻", "ωB97M-V": -1.34, "PBE0-D3(BJ)": -1.1, "r²SCAN-D4": -1.03, "B2GP-PLYP-D3(BJ)": -1.14, "CCSD(T)": -1.33}, {"member": "e⁻ + GaMe2I → GaMe2 + I⁻", "ωB97M-V": 0.43, "PBE0-D3(BJ)": 0.47, "r²SCAN-D4": 0.41, "B2GP-PLYP-D3(BJ)": 0.56, "CCSD(T)": 0.48}], "agreement": {"margin": 0.05, "all methods": {"on_each_member's_sign": {"agree": 3, "disagree": 0}, "on_each_pair's_order": {"agree": 2, "disagree": 0, "too_close_to_tell": 1}}, "PBE0-D3(BJ) against ωB97M-V": {"on_each_member's_sign": {"agree": 3, "disagree": 0}, "on_each_pair's_order": {"agree": 2, "disagree": 0, "too_close_to_tell": 1}, "mean_difference": 0.127, "mean_absolute_difference_as_percent_of_the_mean_size": 17.4, "mean_absolute_difference_in_changes_between_members_as_percent_of_their_mean_size": 11.3}, "r²SCAN-D4 against ωB97M-V": {"on_each_member's_sign": {"agree": 3, "disagree": 0}, "on_each_pair's_order": {"agree": 2, "disagree": 0, "too_close_to_tell": 1}, "mean_difference": 0.127, "mean_absolute_difference_as_percent_of_the_mean_size": 19.2, "mean_absolute_difference_in_changes_between_members_as_percent_of_their_mean_size": 18.6}, "B2GP-PLYP-D3(BJ) against ωB97M-V": {"on_each_member's_sign": {"agree": 3, "disagree": 0}, "on_each_pair's_order": {"agree": 2, "disagree": 0, "too_close_to_tell": 1}, "mean_difference": 0.17, "mean_absolute_difference_as_percent_of_the_mean_size": 23.3, "mean_absolute_difference_in_changes_between_members_as_percent_of_their_mean_size": 4.0}, "CCSD(T) against ωB97M-V": {"on_each_member's_sign": {"agree": 3, "disagree": 0}, "on_each_pair's_order": {"agree": 2, "disagree": 0, "too_close_to_tell": 1}, "mean_difference": 0.0233, "mean_absolute_difference_as_percent_of_the_mean_size": 3.2, "mean_absolute_difference_in_changes_between_members_as_percent_of_their_mean_size": 2.3}}}, {"quantity": "the threshold at 0 K of dissociative ionisation, in eV", "methods_and_checks": ["A threshold is the least energy that an electron has to bring for the parts at rest, with no barrier or resonance calculated, and a negative one means that the step gives out energy. Single points in PySCF, in a triple-zeta basis with diffuse functions (quadruple zeta for CCSD(T)), on ωB97X-D3(BJ) structures, with a shared spin–orbit shift and, unless the value is vertical, zero-point energy. A member may never have been made. Each ion has the lowest form that any start reached. Other isomers weren't searched for, and may lie lower. The check that follows covers only the members that are marked as within it. On 16 measured thresholds of dissociative ionisation (of halomethanes, three hydrides and three carbonyls), ωB97M-V is off by a mean of 0.25 eV (2.1%), which passes the limit of 3% that was set beforehand, as do its trends."], "members": [{"member": "e⁻ + GaI → Ga⁺ + I + 2 e⁻", "ωB97M-V": 9.26, "PBE0-D3(BJ)": 9.53, "r²SCAN-D4": 9.68, "B2GP-PLYP-D3(BJ)": 9.46, "CCSD(T)": 9.35}, {"member": "e⁻ + GaMeI → GaMe⁺ + I + 2 e⁻", "ωB97M-V": 9.4, "PBE0-D3(BJ)": 9.58, "r²SCAN-D4": 9.69, "B2GP-PLYP-D3(BJ)": 9.54, "CCSD(T)": 9.5}, {"member": "e⁻ + GaMe2I → GaMe2⁺ + I + 2 e⁻", "ωB97M-V": 9.24, "PBE0-D3(BJ)": 9.35, "r²SCAN-D4": 9.42, "B2GP-PLYP-D3(BJ)": 9.35, "CCSD(T)": 9.37}], "agreement": {"margin": 0.05, "all methods": {"on_each_member's_sign": {"agree": 3, "disagree": 0}, "on_each_pair's_order": {"agree": 1, "disagree": 0, "too_close_to_tell": 2}}, "PBE0-D3(BJ) against ωB97M-V": {"on_each_member's_sign": {"agree": 3, "disagree": 0}, "on_each_pair's_order": {"agree": 1, "disagree": 0, "too_close_to_tell": 2}, "mean_difference": 0.187, "mean_absolute_difference_as_percent_of_the_mean_size": 2.0, "mean_absolute_difference_in_changes_between_members_as_percent_of_their_mean_size": 100.0}, "r²SCAN-D4 against ωB97M-V": {"on_each_member's_sign": {"agree": 3, "disagree": 0}, "on_each_pair's_order": {"agree": 1, "disagree": 0, "too_close_to_tell": 2}, "mean_difference": 0.297, "mean_absolute_difference_as_percent_of_the_mean_size": 3.2, "mean_absolute_difference_in_changes_between_members_as_percent_of_their_mean_size": 150.0}, "B2GP-PLYP-D3(BJ) against ωB97M-V": {"on_each_member's_sign": {"agree": 3, "disagree": 0}, "on_each_pair's_order": {"agree": 2, "disagree": 0, "too_close_to_tell": 1}, "mean_difference": 0.15, "mean_absolute_difference_as_percent_of_the_mean_size": 1.6, "mean_absolute_difference_in_changes_between_members_as_percent_of_their_mean_size": 56.3}, "CCSD(T) against ωB97M-V": {"on_each_member's_sign": {"agree": 3, "disagree": 0}, "on_each_pair's_order": {"agree": 2, "disagree": 0, "too_close_to_tell": 1}, "mean_difference": 0.107, "mean_absolute_difference_as_percent_of_the_mean_size": 1.1, "mean_absolute_difference_in_changes_between_members_as_percent_of_their_mean_size": 25.0}}}, {"quantity": "the threshold at 0 K of dissociative attachment, with the electron on what remains, in eV", "methods_and_checks": ["A threshold is the least energy that an electron has to bring for the parts at rest, with no barrier or resonance calculated, and a negative one means that the step gives out energy. Single points in PySCF, in a triple-zeta basis with diffuse functions (quadruple zeta for CCSD(T)), on ωB97X-D3(BJ) structures, with a shared spin–orbit shift and, unless the value is vertical, zero-point energy. A member may never have been made. Each ion has the lowest form that any start reached. Other isomers weren't searched for, and may lie lower. Thresholds of attachment aren't checked against measurements."], "members": [{"member": "e⁻ + GaI → Ga⁻ + I", "note": "One determinant may give only part of the spin–orbit lowering of the free Ga⁻, so thresholds that produce it may be too high.", "ωB97M-V": 3.17, "PBE0-D3(BJ)": 3.16, "r²SCAN-D4": 3.09, "B2GP-PLYP-D3(BJ)": 3.34, "CCSD(T)": 3.12}, {"member": "e⁻ + GaMe2I → GaMe2⁻ + I", "ωB97M-V": 2.38, "PBE0-D3(BJ)": 2.56, "r²SCAN-D4": 2.53, "B2GP-PLYP-D3(BJ)": 2.54, "CCSD(T)": 2.37}], "agreement": {"margin": 0.05, "all methods": {"on_each_member's_sign": {"agree": 2, "disagree": 0}, "on_each_pair's_order": {"agree": 1, "disagree": 0}}, "PBE0-D3(BJ) against ωB97M-V": {"on_each_member's_sign": {"agree": 2, "disagree": 0}, "on_each_pair's_order": {"agree": 1, "disagree": 0}, "mean_difference": 0.085, "mean_absolute_difference_as_percent_of_the_mean_size": 3.4, "mean_absolute_difference_in_changes_between_members_as_percent_of_their_mean_size": 24.1}, "r²SCAN-D4 against ωB97M-V": {"on_each_member's_sign": {"agree": 2, "disagree": 0}, "on_each_pair's_order": {"agree": 1, "disagree": 0}, "mean_difference": 0.035, "mean_absolute_difference_as_percent_of_the_mean_size": 4.1, "mean_absolute_difference_in_changes_between_members_as_percent_of_their_mean_size": 29.1}, "B2GP-PLYP-D3(BJ) against ωB97M-V": {"on_each_member's_sign": {"agree": 2, "disagree": 0}, "on_each_pair's_order": {"agree": 1, "disagree": 0}, "mean_difference": 0.165, "mean_absolute_difference_as_percent_of_the_mean_size": 5.9, "mean_absolute_difference_in_changes_between_members_as_percent_of_their_mean_size": 1.3}, "CCSD(T) against ωB97M-V": {"on_each_member's_sign": {"agree": 2, "disagree": 0}, "on_each_pair's_order": {"agree": 1, "disagree": 0}, "mean_difference": -0.03, "mean_absolute_difference_as_percent_of_the_mean_size": 1.1, "mean_absolute_difference_in_changes_between_members_as_percent_of_their_mean_size": 5.1}}}]}